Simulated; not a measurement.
{"formula": "InHfIrO6", "space_group": "P4_2nm", "property": "a calculation that gave no result", "of": {"calculation": "magnetocrystalline anisotropy", "settings": {"functional": "r2SCAN", "self-consistent": false}}, "method": {"name": "magnetocrystalline anisotropy, for the crystal as relaxed in r²SCAN", "program": "dft"}, "notes": ["The remaining notes are on the crystal's structure and ground state.", "The magnetic orders were compared without spin–orbit coupling, which is strong on Ir, and can change which is lowest.", "r²SCAN can choose the wrong magnetic order, or give one to a crystal that really has none."], "caution": "The crystal's structure or ground state is in some doubt; see the notes after the results.", "structure": {"cell": {"a": 4.748, "c": 9.675}, "sites": [["In", "2a", 0, 0, 0], ["Hf", "2a", 0, 0, 0.334], ["Ir", "2a", 0, 0, 0.6665], ["O", "4c", 0.1851, 0.1851, 0.5052], ["O", "4c", 0.1928, 0.1928, 0.8207], ["O", "4c", 0.2137, 0.2137, 0.173]], "relaxed_in": "r²SCAN", "starting_structure": "a calculated one from the Alexandria database"}, "ground_state": {"method": "r²SCAN", "program": "dft", "energy_above_hull_meV_per_atom": 71, "magnetic_order": "antiferromagnetic"}, "notes_on_the_results": {"notes": ["The anisotropy is not settled, since the spins' response to spin–orbit coupling could not be solved in second variation. Self-consistent runs, which don't need that response, weren't made.", "The remaining notes are on the crystal's structure and ground state.", "Without a U, the gap in r²SCAN of a compound with moments on an open d shell can be several times too narrow.", "By the formula's charges, its Ir has four 5d electrons, and in an octahedron spin–orbit coupling usually leaves such an ion with no moment (J = 0). So the real crystal may well have no moments on Ir, and no order of them. In our tests K₂OsBr₆ and Ba₂YIrO₆ kept their moments even with the coupling, though both are really non-magnetic (Warzanowski et al., doi:10.1103/PhysRevB.108.125120, 2023; and Hammerath et al., arXiv:1707.06027, 2017)."]}, "run_times": {"this_calculation": ["r²SCAN single point with force-theorem magnetic anisotropy, stopped by an error (36 atoms, 32 k-points, spin-polarised): 1.7 min on 16 vCPUs (AMD EPYC).", "r²SCAN single point (36 atoms, 32 k-points, spin-polarised): 2.0 min on 4 vCPUs (AMD EPYC).", "pymatgen, Ewald sums of magnetic dipoles: 1 s on 4 vCPUs (AMD EPYC).", "Together these used 36 vCPU-minutes."]}}